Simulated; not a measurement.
{"material": "amorphous SiO₂/largely crystalline HfO₂ with an oxide layer of 50% La and 50% W, at 10.9×10¹⁴ cations/cm²", "family": "thinner and thicker dipole layers between amorphous silica and largely crystalline hafnia", "design": {"dopant": "W", "codopant": "La", "share": 50, "cations": 12}, "added_cations_1e14_per_cm2": {"La": 5.44, "W": 5.44}, "method": "Learned potentials made this structure. NEP89 quenched the two films, and PET-MAD relaxed them, and then, with every mass set to 25 u, melted the middle of the stack at 5000 K, held it at 3200 K for 4.5 ps, cooled it to 1400 K in 9 ps and then to 100 K, and relaxed it. r²SCAN at 500 eV (PAW, Γ point, dipole correction) then relaxed it for up to 12 steps, towards 0.12 eV/Å. Atoms tagged 0 stayed where the potentials put them, and those tagged 2 moved as one body. The undoped stacks' and crystalline oxides' values were calculated beforehand in the DFT code, with the same PAW files. A threshold shift is the vacuum step of a blank, which is the same stack with a layer of HfO₂, less this stack's. The blank's layer has as many cations as this one. What HSE06 adds to the blank is taken from a blank with eight. No cell was tested for whether bonds still join the silica to the hafnia.", "check_against_measurements": "At this dose the method failed its check. With La, Al and Y, mean shifts from the blank were 0.37 V off, where predicting no shift gives 0.29, though the three came out in the measured order. From the stack with no layer, which wasn't the check's zero, they were 0.20 V off. The measured values were interpolated or scaled from other doses, and the other elements and quantities are unchecked at this one. Measured with La alone, in other stacks: −55 mV for each 10¹⁴/cm² (Suarez-Segovia et al., IEEE Electron Device Letters), and −0.35 V from a cap of unknown dose (Sato et al., VLSI Symposium 2008). No measured shift was compared for W.", "limits": "There is no silicon channel, gate metal or fixed charge, and the layer was put at the interface by hand. The potentials have no explicit long-range electrostatics. PET-MAD's energies favour large dipoles more than r²SCAN's do, so it probably exaggerates differences between layers. The slab's free faces can set its gap. The melt's height is fixed by an assumed volume for each oxide, which the added thickness mostly repeats.", "note": "This is one small glass. Its step scatters from glass to glass by 0.6 to 1.2 V, depending on the layer, so only the mean of many is a prediction. A state's shares are as the DFT code divides it among the atoms, and another division would give other shares.", "zero_of_the_shifts": "The blank only adds HfO₂ to HfO₂, which should shift nothing, yet its vacuum step lies 0.41 ± 0.05 V from that of the stack with no layer, for an unknown cause. So the zero of these shifts is unsure by about that much, and those from the blank were mostly more negative than the measured ones.", "threshold_shift_of_all_cells_V": {"mean": -0.725, "standard_error": 0.071, "cells": 125, "mean_from_the_stack_with_no_layer": -0.318}, "r2SCAN": {"vacuum_step_hafnia_less_silica_eV": -1.043, "slab_gap_eV": 2.987, "highest_filled_state_shares": {"O": 0.92, "Si": 0.02, "Hf": 0.0, "La": 0.05, "W": 0.0}, "lowest_empty_state_shares": {"O": 0.38, "Si": 0.0, "Hf": 0.07, "La": 0.0, "W": 0.55}, "threshold_shift_V": -0.734, "largest_force_left_eV_per_angstrom": 1.097, "dopants": {"La": {"effective_coordination_number": 5.7, "oxygen_bond_angstrom": 2.424, "share_of_its_oxygens_on_Si": 0.33, "share_of_its_oxygens_on_Hf": 0.45}, "W": {"effective_coordination_number": 4.76, "oxygen_bond_angstrom": 1.843, "share_of_its_oxygens_on_Si": 0.17, "share_of_its_oxygens_on_Hf": 0.48}}, "Si_O_Si_bridges": 43, "oxygens_on_one_Si": 11, "O_O_bonds": 0}, "structure_from_the_learned_potentials": {"cell_angstrom": [10.5, 10.5, 32.0], "elements": "O O O Si O O Si Si O O O O O O Si O O Si Si O O O Si O O Si Si Si Si O O O Si Si O O O O O O O O O Si O Si O O O O O O Si Si Si O Si O Si O Si O O Si O Si Si O O O O O O O Hf O O O Hf O O O Hf O O O O Hf Hf Hf O Hf Hf Hf O Hf Hf O Hf O Hf Hf O O O Hf Hf O O O O O Hf O O O Hf O O O Hf Hf O Hf O Hf Hf O O O O O O O O O Hf O O O O O O O O La O La O O O O O O W O O O W O O O O O O O La O O O W La W W O W O La O O La O O", "tags": "001010111011001110000110000011110101011110001100110011000111111100001100212122211211121222112121112111212212211112122212222121111112221122221212111111111111111111111111111111111111111", "positions_angstrom": [[1.993, 1.491, 8.96], [4.124, 2.274, 7.563], [0.321, 10.425, 11.415], [9.264, 4.665, 6.038], [1.34, 10.415, 19.95], [5.684, 2.677, 5.531], [6.163, 9.928, 8.796], [3.669, 3.77, 11.385], [6.018, 0.43, 10.064], [8.797, 4.752, 7.593], [6.72, 9.113, 11.815], [1.074, 6.036, 10.17], [2.145, 7.383, 8.023], [10.11, 0.345, 8.715], [6.446, 4.997, 10.865], [4.312, 7.411, 16.4], [3.529, 3.431, 9.825], [0.971, 0.713, 7.952], [4.201, 2.12, 5.957], [4.209, 0.537, 5.595], [8.827, 8.846, 6.048], [10.366, 2.228, 11.024], [9.894, 0.8, 10.351], [0.707, 1.694, 6.67], [6.186, 9.282, 6.028], [2.077, 8.446, 6.79], [9.853, 7.606, 6.358], [4.667, 9.713, 6.416], [3.494, 8.786, 12.44], [4.975, 4.719, 11.449], [6.625, 6.613, 11.154], [6.65, 4.693, 9.281], [0.854, 7.152, 8.988], [9.113, 3.424, 11.484], [7.365, 2.613, 7.662], [3.951, 2.482, 12.296], [4.688, 10.034, 8.004], [6.145, 8.393, 9.346], [1.053, 6.342, 13.112], [0.808, 8.514, 9.867], [9.008, 9.311, 17.11], [10.065, 7.369, 7.984], [2.804, 2.816, 5.384], [7.881, 3.848, 8.58], [4.333, 7.972, 11.296], [6.892, 0.232, 11.443], [1.689, 9.894, 7.395], [1.978, 3.761, 7.661], [10.081, 4.733, 11.751], [7.614, 4.385, 11.809], [3.549, 8.567, 6.115], [7.71, 10.076, 8.051], [9.995, 9.494, 15.817], [1.024, 5.455, 11.736], [2.926, 2.761, 8.53], [8.186, 3.61, 5.365], [1.425, 3.113, 6.276], [3.91, 10.347, 12.331], [0.4, 6.567, 14.66], [0.07, 2.467, 15.895], [5.894, 8.041, 10.891], [6.44, 1.115, 12.702], [1.634, 4.086, 18.062], [0.527, 8.795, 11.417], [9.304, 6.249, 5.622], [7.235, 2.443, 6.04], [7.643, 9.903, 6.441], [7.726, 0.898, 5.749], [8.656, 3.265, 9.857], [2.291, 4.453, 11.885], [0.268, 4.088, 5.705], [0.856, 7.983, 5.807], [8.363, 4.791, 26.582], [9.174, 8.281, 22.894], [1.819, 3.038, 26.206], [1.734, 4.64, 22.736], [8.361, 1.292, 26.578], [0.347, 10.04, 24.821], [9.734, 8.289, 25.107], [1.702, 1.152, 22.332], [7.013, 4.8, 22.669], [0.345, 3.041, 24.819], [3.227, 3.0, 18.988], [1.861, 1.586, 18.04], [6.566, 7.015, 21.629], [3.07, 10.046, 24.623], [4.236, 8.228, 22.975], [1.82, 10.039, 26.208], [1.82, 6.538, 26.202], [7.07, 6.539, 26.21], [0.934, 10.062, 16.451], [2.988, 3.002, 22.229], [4.486, 8.291, 25.104], [2.911, 9.991, 22.546], [3.114, 8.291, 26.574], [8.304, 10.162, 22.548], [8.28, 6.408, 22.531], [4.173, 9.759, 20.917], [7.066, 3.038, 26.207], [3.901, 8.2, 13.887], [7.969, 3.031, 22.544], [0.297, 4.714, 21.337], [0.671, 1.29, 26.634], [3.832, 1.781, 20.462], [3.114, 4.788, 26.573], [9.733, 1.289, 25.107], [0.124, 1.382, 20.987], [5.922, 8.293, 26.635], [5.596, 3.038, 24.816], [1.408, 3.062, 20.64], [7.018, 1.262, 22.724], [7.564, 1.316, 16.997], [5.59, 1.03, 21.198], [3.072, 6.541, 24.618], [3.486, 9.862, 17.945], [5.598, 6.541, 24.82], [4.481, 1.288, 25.107], [0.673, 4.792, 26.632], [4.213, 6.837, 20.77], [8.321, 10.04, 24.623], [7.069, 10.039, 26.207], [9.732, 4.79, 25.107], [8.364, 8.289, 26.58], [5.596, 5.008, 21.121], [0.673, 8.287, 26.633], [2.883, 6.478, 22.415], [7.328, 10.132, 17.92], [9.365, 10.238, 20.859], [6.514, 9.561, 21.796], [9.555, 1.342, 22.91], [4.256, 4.865, 22.948], [8.32, 6.539, 24.624], [0.348, 6.539, 24.813], [5.921, 4.789, 26.631], [4.249, 1.288, 22.94], [9.27, 3.097, 20.962], [4.485, 4.789, 25.102], [5.92, 1.289, 26.633], [3.067, 3.035, 24.62], [3.112, 1.291, 26.582], [6.299, 2.98, 21.116], [8.318, 3.043, 24.623], [1.55, 6.227, 20.772], [5.6, 10.04, 24.814], [6.72, 0.766, 19.529], [7.628, 2.062, 14.836], [3.745, 4.201, 20.615], [0.462, 1.445, 13.499], [1.907, 8.66, 12.258], [4.375, 2.231, 17.424], [6.113, 8.552, 19.303], [9.411, 6.226, 20.901], [1.742, 8.374, 22.343], [6.154, 9.293, 16.614], [5.21, 8.435, 15.283], [9.538, 5.709, 14.596], [6.506, 7.515, 14.532], [10.324, 8.146, 14.914], [4.35, 1.193, 13.651], [9.016, 2.664, 12.992], [3.868, 4.594, 15.334], [5.042, 10.29, 14.655], [6.627, 5.035, 19.512], [4.282, 4.628, 17.98], [1.437, 6.253, 15.812], [9.486, 0.134, 14.74], [8.319, 6.72, 13.085], [1.308, 8.325, 18.438], [9.742, 8.038, 11.955], [5.245, 2.394, 14.786], [5.4, 8.31, 20.88], [7.548, 3.131, 18.848], [4.877, 3.72, 16.44], [0.25, 2.888, 17.61], [9.54, 4.75, 23.004], [1.815, 10.126, 18.135], [9.95, 1.737, 18.808], [2.596, 6.365, 17.629], [6.663, 3.956, 16.366], [8.397, 0.484, 10.88], [0.215, 8.205, 20.557], [2.742, 1.295, 14.358], [9.485, 4.111, 17.821]]}, "structure_after_r2SCAN": {"cell_angstrom": [10.5, 10.5, 32.0], "elements": "O O O Si O O Si Si O O O O O O Si O O Si Si O O O Si O O Si Si Si Si O O O Si Si O O O O O O O O O Si O Si O O O O O O Si Si Si O Si O Si O Si O O Si O Si Si O O O O O O O Hf O O O Hf O O O Hf O O O O Hf Hf Hf O Hf Hf Hf O Hf Hf O Hf O Hf Hf O O O Hf Hf O O O O O Hf O O O Hf O O O Hf Hf O Hf O Hf Hf O O O O O O O O O Hf O O O O O O O O La O La O O O O O O W O O O W O O O O O O O La O O O W La W W O W O La O O La O O", "tags": "001010111011001110000110000011110101011110001100110011000111111100001100212122211211121222112121112111212212211112122212222121111112221122221212111111111111111111111111111111111111111", "positions_angstrom": [[1.993, 1.491, 8.96], [4.124, 2.274, 7.563], [0.386, 10.41, 11.399], [9.264, 4.665, 6.038], [2.005, 10.405, 19.37], [5.684, 2.677, 5.531], [6.164, 9.884, 8.76], [3.755, 3.769, 11.27], [6.046, 0.444, 9.966], [8.797, 4.752, 7.593], [6.787, 9.14, 11.739], [1.096, 5.929, 10.044], [2.145, 7.383, 8.023], [10.11, 0.345, 8.715], [6.505, 5.01, 10.877], [5.09, 7.567, 16.42], [3.605, 3.541, 9.705], [0.971, 0.713, 7.952], [4.201, 2.12, 5.957], [4.209, 0.537, 5.595], [8.827, 8.846, 6.048], [10.457, 2.224, 10.921], [9.961, 0.771, 10.339], [0.707, 1.694, 6.67], [6.186, 9.282, 6.028], [2.077, 8.446, 6.79], [9.853, 7.606, 6.358], [4.667, 9.713, 6.416], [3.582, 8.791, 12.486], [5.017, 4.752, 11.426], [6.738, 6.606, 11.165], [6.68, 4.703, 9.29], [0.854, 7.152, 8.988], [9.168, 3.378, 11.414], [7.365, 2.613, 7.662], [4.038, 2.403, 12.016], [4.688, 10.034, 8.004], [6.139, 8.362, 9.338], [1.282, 6.313, 12.882], [0.823, 8.443, 9.943], [9.77, 9.274, 16.888], [10.065, 7.369, 7.984], [2.804, 2.816, 5.384], [7.881, 3.848, 8.58], [4.422, 7.951, 11.366], [6.945, 0.21, 11.29], [1.689, 9.894, 7.395], [1.978, 3.761, 7.661], [10.15, 4.682, 11.723], [7.682, 4.338, 11.773], [3.549, 8.567, 6.115], [7.71, 10.076, 8.051], [10.612, 9.52, 15.503], [1.113, 5.367, 11.592], [2.926, 2.761, 8.53], [8.186, 3.61, 5.365], [1.425, 3.113, 6.276], [3.922, 10.371, 12.305], [0.888, 6.58, 14.507], [0.474, 2.771, 15.538], [5.971, 8.008, 10.904], [6.458, 1.116, 12.496], [2.526, 4.037, 17.275], [0.581, 8.775, 11.498], [9.304, 6.249, 5.622], [7.235, 2.443, 6.04], [7.643, 9.903, 6.441], [7.726, 0.898, 5.749], [8.701, 3.24, 9.81], [2.312, 4.287, 11.784], [0.268, 4.088, 5.705], [0.856, 7.983, 5.807], [8.863, 4.742, 25.698], [9.662, 8.25, 22.003], [2.319, 2.99, 25.322], [2.184, 4.692, 21.744], [8.861, 1.243, 25.694], [0.848, 9.991, 23.936], [10.234, 8.24, 24.223], [2.191, 1.182, 21.62], [7.486, 4.787, 21.883], [0.846, 2.992, 23.935], [4.102, 2.965, 18.117], [2.577, 1.663, 17.389], [7.007, 6.977, 20.883], [3.57, 9.998, 23.739], [4.741, 8.188, 22.057], [2.32, 9.991, 25.324], [2.32, 6.489, 25.318], [7.57, 6.49, 25.326], [1.557, 10.226, 15.924], [3.431, 3.018, 21.359], [4.986, 8.242, 24.22], [3.333, 9.995, 21.636], [3.614, 8.243, 25.69], [8.778, 10.123, 21.686], [8.777, 6.373, 21.674], [4.68, 9.768, 20.062], [7.567, 2.99, 25.322], [4.057, 8.311, 13.955], [8.429, 3.022, 21.72], [0.701, 4.696, 20.276], [1.171, 1.242, 25.75], [4.335, 1.807, 19.724], [3.614, 4.74, 25.688], [10.234, 1.241, 24.223], [0.629, 1.349, 20.247], [6.423, 8.244, 25.75], [6.096, 2.99, 23.932], [1.856, 2.992, 19.852], [7.514, 1.247, 21.957], [8.331, 1.284, 16.638], [6.065, 1.024, 20.494], [3.572, 6.492, 23.734], [4.199, 10.042, 17.29], [6.098, 6.492, 23.936], [4.981, 1.24, 24.222], [1.173, 4.743, 25.748], [4.685, 6.839, 19.854], [8.822, 9.991, 23.739], [7.569, 9.991, 25.322], [10.232, 4.741, 24.223], [8.864, 8.241, 25.696], [6.104, 5.001, 20.324], [1.173, 8.238, 25.749], [3.307, 6.438, 21.501], [8.017, 10.079, 17.523], [9.815, 10.198, 19.962], [6.946, 9.52, 21.121], [10.048, 1.255, 22.072], [4.715, 4.824, 22.068], [8.82, 6.491, 23.74], [0.848, 6.49, 23.928], [6.422, 4.741, 25.747], [4.725, 1.205, 22.116], [9.709, 2.992, 20.164], [4.985, 4.74, 24.218], [6.42, 1.24, 25.749], [3.567, 2.986, 23.735], [3.613, 1.242, 25.698], [6.765, 2.986, 20.324], [8.818, 2.994, 23.738], [2.027, 6.207, 19.733], [6.1, 9.992, 23.93], [7.347, 0.768, 18.973], [7.808, 1.496, 14.511], [4.255, 4.245, 19.718], [0.8, 1.637, 13.31], [1.997, 8.691, 12.295], [5.52, 2.403, 16.847], [6.75, 8.582, 18.637], [9.856, 6.267, 20.012], [2.228, 8.296, 21.462], [7.002, 9.519, 15.908], [5.613, 8.557, 15.079], [10.004, 5.776, 14.654], [6.71, 7.57, 14.139], [10.94, 8.164, 14.701], [4.504, 1.264, 13.467], [9.11, 2.593, 12.892], [5.058, 5.148, 14.496], [5.192, 10.462, 14.572], [7.229, 5.057, 18.777], [5.007, 4.768, 17.18], [2.088, 6.244, 15.476], [9.958, 0.096, 14.447], [8.579, 6.43, 13.139], [2.041, 8.418, 17.756], [9.807, 8.019, 12.056], [5.561, 2.582, 14.317], [5.867, 8.295, 20.153], [8.155, 3.138, 18.15], [5.714, 4.023, 15.637], [1.013, 2.956, 17.202], [10.028, 4.72, 22.077], [2.522, 10.195, 17.548], [10.671, 1.642, 18.14], [3.214, 6.347, 17.398], [7.498, 4.062, 15.647], [8.461, 0.484, 10.83], [0.634, 8.195, 19.665], [2.999, 1.613, 14.302], [10.546, 4.254, 17.965]]}, "run_times": ["melt and quench of 2 cells with the learned potential PET-MAD, 64 runs (183 atoms): 2,870 to 6,989 s each on 4 vCPUs (AMD EPYC, Intel Xeon).", "r²SCAN relaxation, 127 runs (183 atoms): 169 to 1,057 s each on 16 vCPUs (AMD EPYC, Intel Xeon).", "HSE06 single point, 3 runs (183 atoms): 567 to 1,254 s each on 16 vCPUs (AMD EPYC, Intel Xeon)."]}